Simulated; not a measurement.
{"material": "amorphous SiO₂/largely crystalline HfO₂ with an oxide layer of 50% B and 50% Ra", "family": "dipole layers between amorphous silica and largely crystalline hafnia", "design": {"dopant": "Ra", "codopant": "B", "share": 50}, "added_cations_1e14_per_cm2": {"B": 3.63, "Ra": 3.63}, "method": "Learned potentials made this structure. NEP89 quenched the two films, and PET-MAD relaxed them, and then, with every mass set to 25 u, melted the middle of the stack at 5000 K, held it at 3200 K for 4.5 ps, cooled it to 1400 K in 9 ps and then to 100 K, and relaxed it. r²SCAN at 500 eV (PAW, Γ point, dipole correction) then relaxed it for up to 12 steps, towards 0.12 eV/Å. Atoms tagged 0 stayed where the potentials put them, and those tagged 2 moved as one body. The undoped stacks' and crystalline oxides' values were calculated beforehand in the DFT code, with the same PAW files. A threshold shift is the vacuum step of a blank, which is the same stack with a layer of HfO₂, less this stack's.", "check_against_measurements": "This method missed its check: for six elements, differences between mean shifts were 0.32 V off, where 0.25 was allowed and predicting no change gives 0.44. That supports a large change's direction, and not its size. The other quantities are unchecked. No measured shift was compared for B. No measured shift was compared for Ra.", "limits": "There is no silicon channel, gate metal or fixed charge, and the layer was put at the interface by hand. The potentials have no explicit long-range electrostatics. PET-MAD's energies favour large dipoles more than r²SCAN's do, so it probably exaggerates differences between layers. The slab's free faces can set its gap. The melt's height is fixed by an assumed volume for each oxide, which the added thickness mostly repeats.", "note": "This is one small glass. Its step scatters from glass to glass by 0.6 to 1.2 V, depending on the layer, so only the mean of many is a prediction. A state's shares are as the DFT code divides it among the atoms, and another division would give other shares.", "zero_of_the_shifts": "The blank only adds HfO₂ to HfO₂, which should shift nothing, yet its vacuum step lies 0.26 ± 0.05 V from that of the stack with no layer, for an unknown cause. So the zero of these shifts is unsure by about that much, and those from the blank were mostly more negative than the measured ones.", "threshold_shift_of_all_cells_V": {"mean": -0.933, "standard_error": 0.08, "cells": 128, "mean_from_the_stack_with_no_layer": -0.669}, "r2SCAN": {"vacuum_step_hafnia_less_silica_eV": -2.412, "slab_gap_eV": 3.703, "highest_filled_state_shares": {"O": 0.92, "Si": 0.01, "Hf": 0.0, "B": 0.02, "Ra": 0.05}, "lowest_empty_state_shares": {"O": 0.39, "Si": 0.0, "Hf": 0.61, "B": 0.0, "Ra": 0.0}, "threshold_shift_V": 0.71, "largest_force_left_eV_per_angstrom": 0.174, "dopants": {"B": {"effective_coordination_number": 2.97, "oxygen_bond_angstrom": 1.373, "share_of_its_oxygens_on_Si": 0.33, "share_of_its_oxygens_on_Hf": 0.58}, "Ra": {"effective_coordination_number": 7.25, "oxygen_bond_angstrom": 2.904, "share_of_its_oxygens_on_Si": 0.26, "share_of_its_oxygens_on_Hf": 0.67}}, "Si_O_Si_bridges": 47, "oxygens_on_one_Si": 4, "O_O_bonds": 0}, "structure_from_the_learned_potentials": {"cell_angstrom": [10.5, 10.5, 29.0], "elements": "O O O O O Si Si Si Si O Si Si O O O O O O O O Si Si O O Si Si O O O O Si O O Si Si O O Si O O Si Si Si Si O Si O O O O O O Si Si O O O Si O O O O O Si O O O O O Si O O Hf O Hf Hf Hf Hf O O O O O O O O O O O Hf O O O O O O O O O O O O O O Hf Hf Hf O O O O O Hf Hf Hf O O O O O Hf Hf Hf Hf Hf Hf O Hf O Hf Hf O O O O O Hf Hf O O Hf O O O B O O B O Ra O Ra O O Ra B O O O O B Ra", "tags": "011010011110010011100101011000111100001111111011100001110000000000111001221111211121211221222121121212211212212121211212122122221122111121222112111111111111111111", "positions_angstrom": [[1.5, 6.109, 8.43], [9.968, 2.355, 10.81], [10.488, 9.906, 11.332], [9.453, 1.032, 5.103], [9.92, 7.558, 12.395], [4.208, 8.184, 6.108], [9.647, 2.476, 5.898], [9.797, 4.007, 10.426], [0.326, 8.343, 11.25], [3.565, 9.337, 10.146], [6.99, 4.448, 9.318], [3.072, 6.487, 8.296], [7.533, 4.379, 7.799], [9.707, 5.074, 11.74], [8.498, 3.562, 5.484], [2.8, 2.696, 7.422], [2.176, 1.558, 9.705], [1.112, 4.003, 10.537], [4.868, 7.547, 11.634], [9.347, 2.106, 7.461], [7.524, 4.675, 6.213], [8.886, 6.287, 12.394], [7.769, 8.031, 7.542], [3.498, 3.282, 11.184], [6.704, 9.218, 7.572], [0.001, 6.509, 8.7], [7.392, 6.776, 11.975], [3.265, 4.152, 5.338], [8.193, 6.123, 5.828], [9.105, 8.671, 5.302], [1.992, 2.682, 10.854], [5.892, 2.52, 12.205], [9.09, 0.419, 9.582], [6.407, 0.971, 12.17], [9.963, 10.041, 5.614], [0.976, 9.902, 5.095], [5.645, 8.907, 6.386], [2.952, 1.328, 8.287], [5.454, 0.285, 11.06], [8.648, 5.822, 13.94], [5.981, 6.367, 11.253], [3.445, 7.898, 10.85], [9.458, 0.806, 11.157], [5.098, 3.53, 11.207], [9.802, 5.128, 9.133], [2.338, 2.895, 5.865], [7.932, 0.701, 11.803], [3.503, 6.64, 9.838], [6.454, 5.971, 9.739], [3.351, 7.867, 7.461], [0.69, 3.065, 5.733], [9.98, 10.101, 7.236], [4.397, 5.188, 5.976], [4.889, 10.171, 9.687], [5.922, 9.147, 9.003], [5.313, 5.012, 11.885], [5.934, 4.643, 5.773], [2.359, 10.478, 5.71], [3.961, 5.355, 7.544], [3.424, 9.337, 5.288], [2.252, 0.192, 7.342], [2.692, 1.472, 5.115], [4.458, 0.77, 8.55], [8.807, 7.499, 6.435], [10.143, 7.243, 7.298], [4.354, 6.725, 5.361], [10.413, 7.649, 9.859], [8.107, 3.848, 10.295], [5.667, 3.524, 9.686], [9.003, 0.622, 8.018], [7.481, 0.161, 7.588], [1.947, 7.921, 11.576], [4.0, 5.042, 23.476], [5.15, 3.29, 23.901], [0.451, 6.857, 18.385], [8.125, 8.781, 19.807], [5.606, 6.954, 18.667], [2.99, 6.135, 16.292], [10.4, 3.3, 23.905], [4.546, 8.784, 18.796], [9.345, 0.072, 19.746], [6.632, 5.227, 18.277], [2.708, 3.298, 23.852], [4.055, 6.562, 19.867], [5.471, 5.042, 22.087], [3.886, 3.453, 19.127], [1.565, 3.365, 20.291], [5.47, 8.543, 22.085], [10.397, 10.299, 23.9], [9.993, 0.002, 14.82], [7.955, 10.298, 23.85], [7.997, 8.547, 21.893], [5.471, 1.545, 22.082], [8.006, 10.064, 14.796], [2.706, 10.295, 23.848], [1.723, 8.588, 18.145], [1.471, 6.841, 20.196], [2.75, 1.55, 21.893], [2.022, 5.453, 17.976], [2.748, 8.549, 21.888], [3.262, 4.556, 15.35], [5.148, 10.294, 23.898], [5.145, 6.792, 23.9], [9.452, 5.693, 18.67], [5.765, 10.331, 18.015], [1.336, 10.3, 22.375], [7.955, 1.66, 19.741], [7.999, 5.046, 21.895], [10.396, 6.796, 23.901], [7.034, 1.393, 18.002], [7.954, 6.8, 23.851], [0.178, 8.665, 14.862], [6.589, 3.294, 22.375], [0.404, 10.229, 18.478], [1.339, 3.3, 22.377], [6.75, 10.266, 20.139], [7.086, 6.895, 20.225], [8.0, 1.549, 21.894], [9.667, 8.4, 18.549], [7.958, 3.298, 23.852], [7.959, 4.834, 19.712], [3.998, 8.543, 23.473], [9.248, 8.547, 23.478], [2.814, 4.896, 19.8], [6.585, 6.794, 22.376], [9.252, 5.046, 23.479], [2.704, 6.799, 23.844], [4.004, 1.544, 23.476], [6.966, 8.498, 18.145], [2.822, 1.742, 19.655], [6.587, 10.295, 22.375], [0.22, 8.549, 22.088], [9.068, 3.176, 19.198], [4.813, 6.607, 16.834], [5.935, 10.259, 15.982], [10.026, 1.099, 12.941], [9.252, 1.549, 23.48], [2.891, 8.443, 19.797], [0.222, 1.553, 22.089], [2.749, 5.044, 21.891], [1.334, 6.798, 22.372], [2.221, 7.37, 14.858], [10.037, 0.298, 16.759], [0.22, 5.048, 22.086], [0.786, 1.577, 13.27], [1.436, 1.436, 18.296], [6.758, 3.251, 20.311], [0.964, 7.652, 15.311], [6.07, 0.444, 13.696], [7.975, 7.42, 15.889], [0.486, 6.79, 16.297], [0.085, 3.26, 16.948], [1.831, 10.226, 20.203], [8.166, 4.299, 15.677], [1.795, 5.072, 13.075], [6.666, 10.433, 14.83], [10.262, 4.141, 14.48], [1.674, 2.115, 12.38], [4.227, 0.877, 18.562], [1.059, 1.335, 14.59], [9.038, 4.644, 14.696], [5.761, 3.421, 16.54]]}, "structure_after_r2SCAN": {"cell_angstrom": [10.5, 10.5, 29.0], "elements": "O O O O O Si Si Si Si O Si Si O O O O O O O O Si Si O O Si Si O O O O Si O O Si Si O O Si O O Si Si Si Si O Si O O O O O O Si Si O O O Si O O O O O Si O O O O O Si O O Hf O Hf Hf Hf Hf O O O O O O O O O O O Hf O O O O O O O O O O O O O O Hf Hf Hf O O O O O Hf Hf Hf O O O O O Hf Hf Hf Hf Hf Hf O Hf O Hf Hf O O O O O Hf Hf O O Hf O O O B O O B O Ra O Ra O O Ra B O O O O B Ra", "tags": "011010011110010011100101011000111100001111111011100001110000000000111001221111211121211221222121121212211212212121211212122122221122111121222112111111111111111111", "positions_angstrom": [[1.5, 6.109, 8.43], [10.195, 2.428, 10.766], [10.603, 10.015, 11.328], [9.453, 1.032, 5.103], [10.042, 7.623, 12.36], [4.208, 8.184, 6.108], [9.647, 2.476, 5.898], [9.881, 4.12, 10.467], [0.437, 8.449, 11.246], [3.646, 9.432, 10.205], [7.091, 4.454, 9.337], [3.072, 6.487, 8.296], [7.533, 4.379, 7.799], [9.723, 5.074, 11.852], [8.498, 3.562, 5.484], [2.8, 2.696, 7.422], [2.2, 1.633, 9.709], [1.172, 4.188, 10.485], [4.948, 7.57, 11.611], [9.347, 2.106, 7.461], [7.524, 4.675, 6.213], [8.981, 6.374, 12.44], [7.769, 8.031, 7.542], [3.557, 3.412, 11.056], [6.704, 9.218, 7.572], [0.037, 6.615, 8.727], [7.495, 6.831, 11.948], [3.265, 4.152, 5.338], [8.193, 6.123, 5.828], [9.105, 8.671, 5.302], [2.01, 2.831, 10.798], [5.912, 2.555, 12.178], [9.137, 0.485, 9.587], [6.55, 1.055, 12.149], [9.963, 10.041, 5.614], [0.976, 9.902, 5.095], [5.645, 8.907, 6.386], [2.952, 1.328, 8.287], [5.662, 0.307, 11.02], [8.678, 6.059, 14.014], [6.088, 6.402, 11.252], [3.535, 7.969, 10.836], [9.604, 0.907, 11.132], [5.154, 3.58, 11.172], [9.76, 5.316, 9.248], [2.338, 2.895, 5.865], [8.104, 0.913, 11.828], [3.533, 6.71, 9.823], [6.557, 5.979, 9.746], [3.351, 7.867, 7.461], [0.69, 3.065, 5.733], [9.98, 10.101, 7.236], [4.397, 5.188, 5.976], [4.971, 10.222, 9.695], [5.934, 9.139, 9.0], [5.396, 5.052, 11.882], [5.934, 4.643, 5.773], [2.359, 10.478, 5.71], [3.961, 5.355, 7.544], [3.424, 9.337, 5.288], [2.252, 0.192, 7.342], [2.692, 1.472, 5.115], [4.458, 0.77, 8.55], [8.807, 7.499, 6.435], [10.143, 7.243, 7.298], [4.354, 6.725, 5.361], [10.562, 7.821, 9.814], [8.217, 3.813, 10.286], [5.77, 3.537, 9.678], [9.003, 0.622, 8.018], [7.481, 0.161, 7.588], [2.048, 8.007, 11.584], [4.659, 5.731, 23.549], [5.809, 3.98, 23.974], [1.088, 7.496, 18.476], [8.696, 9.462, 19.865], [6.184, 7.634, 18.686], [3.46, 6.786, 16.272], [11.058, 3.99, 23.978], [5.181, 9.485, 18.946], [9.942, 0.769, 19.801], [7.275, 5.949, 18.301], [3.366, 3.988, 23.924], [4.679, 7.234, 19.937], [6.129, 5.732, 22.16], [4.506, 4.129, 19.168], [2.213, 4.043, 20.371], [6.128, 9.233, 22.157], [11.055, 10.989, 23.972], [10.24, 0.428, 14.931], [8.613, 10.987, 23.923], [8.655, 9.237, 21.966], [6.13, 2.235, 22.155], [8.289, 10.481, 14.948], [3.364, 10.985, 23.92], [2.344, 9.246, 18.236], [2.096, 7.498, 20.288], [3.408, 2.24, 21.965], [2.63, 6.111, 18.049], [3.406, 9.239, 21.96], [3.664, 5.144, 15.451], [5.806, 10.984, 23.97], [5.803, 7.482, 23.972], [10.038, 6.366, 18.624], [6.345, 11.001, 18.061], [1.994, 10.99, 22.447], [8.565, 2.348, 19.785], [8.657, 5.736, 21.968], [11.054, 7.486, 23.974], [7.644, 2.019, 18.064], [8.612, 7.49, 23.923], [0.56, 9.144, 14.815], [7.247, 3.984, 22.448], [0.995, 10.867, 18.548], [1.997, 3.99, 22.449], [7.363, 10.963, 20.246], [7.686, 7.586, 20.298], [8.658, 2.239, 21.967], [10.32, 9.026, 18.789], [8.616, 3.987, 23.924], [8.584, 5.515, 19.734], [4.656, 9.233, 23.546], [9.907, 9.236, 23.551], [3.445, 5.568, 19.846], [7.243, 7.483, 22.448], [9.91, 5.736, 23.552], [3.362, 7.488, 23.916], [4.662, 2.233, 23.548], [7.576, 9.173, 18.17], [3.41, 2.404, 19.706], [7.245, 10.985, 22.448], [0.878, 9.239, 22.161], [9.679, 3.855, 19.248], [5.273, 7.239, 16.94], [6.244, 10.954, 16.059], [10.246, 1.255, 12.953], [9.91, 2.239, 23.552], [3.508, 9.112, 19.873], [0.88, 2.242, 22.161], [3.408, 5.734, 21.963], [1.992, 7.488, 22.444], [2.672, 7.912, 14.73], [10.556, 0.744, 16.856], [0.878, 5.738, 22.159], [0.898, 1.939, 13.278], [2.039, 2.065, 18.356], [7.388, 3.95, 20.381], [1.467, 8.232, 15.26], [6.308, 0.494, 13.675], [8.708, 7.662, 16.155], [1.13, 7.486, 16.405], [0.729, 3.853, 16.901], [2.471, 10.907, 20.298], [8.747, 4.678, 15.903], [2.23, 5.37, 12.948], [6.94, 10.819, 14.882], [10.738, 4.974, 14.565], [1.803, 2.427, 12.395], [4.837, 1.588, 18.616], [1.09, 1.965, 14.635], [9.422, 5.116, 14.811], [6.16, 4.014, 16.748]]}, "run_times": ["melt and quench of 2 cells with the learned potential PET-MAD, 64 runs (162 atoms): 3,363 to 5,382 s each on 4 vCPUs (AMD EPYC).", "r²SCAN relaxation, 128 runs (162 atoms): 277 to 1,927 s each on 16 vCPUs (AMD EPYC, Intel Xeon).", "HSE06 single point, 4 runs (162 atoms): 402 to 919 s each on 16 vCPUs (AMD EPYC, Intel Xeon)."]}